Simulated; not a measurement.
{"material": "A free film of tetragonal (P4₂/nmc) HfO2 with (101) faces, 2 layers of cations thick, at its crystal's own lattice, with 4 × (O replaced by 2 F) on each face of the cell", "series": ["A free film of tetragonal (P4₂/nmc) HfO2 with (101) faces, 2 layers of cations thick, at its crystal's own lattice, with both faces ended alike. What changes is the ending.", "A free film of tetragonal (P4₂/nmc) HfO2 with (101) faces, at its crystal's own lattice, with 4 × (O replaced by 2 F) on each face of the cell. What changes is the thickness.", "A free film of HfO2 with faces that come from the fluorite cube's {111}, 2 layers of cations thick, at its crystal's own lattice, with 4 × (O replaced by 2 F) on each face of the cell. What changes is the phase and its face.", "A free film of a compound in the phase tetragonal (P4₂/nmc) with (101) faces, 2 layers of cations thick, at its crystal's own lattice, with 4 × (O replaced by 2 F) on each face of the cell. What changes is the compound."], "method": "Plane-wave PAW DFT in VASP 6.6.1, with static nuclei and a 600 eV cutoff, on a neutral periodic film of Hf8F16O8 with 14 Å of vacuum and a dipole correction. It was cut from the crystal's r²SCAN+rVV10 structure (indexed on a cell of 3.565, 3.565 and 5.157 Å at 90.0°, 90.0° and 90.0°), with a face of 7.131 × 7.212 Å at 60.4°. Energies are on a 1×2 k-mesh that is shifted off Γ. Levels are on a 2×2 one with Γ, which can miss a band's edge, and so are HSE06's energies, as differences from r²SCAN+rVV10's. One-shot HSE06 is HSE06's energy and levels on r²SCAN+rVV10's orbitals, without self-consistency. There is no vibrational energy, substrate or electrode. The learned potential PET-MAD, with an electrostatic term of ours, relaxed 754 arrangements of a face on 1 cut of the crystal, with the inside held, and then 65 whole films. It also relaxed 34 starts made from the forms that like films take at another thickness or strain, in a smaller cell or in a like compound. This film comes from such a start. With steps from PET-MAD, r²SCAN+rVV10 relaxed 7 structures, and this is the lowest. The others ended +0.05, +0.21, +0.55, +0.58, +2.79 and +2.79 eV from it. No larger cell was searched, and no other phase unless this film or a like one fell into it. Every atom was free, with no symmetry. The other functionals' values are single points on that structure and on its crystal's. By our own marks, a film keeps its phase if at most a twentieth of its middle layers' bonds break, as few are new, and as vectors they lie within 0.3 Å of the crystal's on average, and keep 40% of the differences between their lengths. A bond that moves by over 1.2 Å counts as broken.", "known_errors": ["We have no measured energy for this sort of ending.", "The crystals' ionisation energies in HSE06, one-shot or self-consistent, against 9 from photoemission on oxides and GaN: 7% off on average (our mark is 10%), and 3 are too large in size; the changes between them are 71% off (mark 50%), and 24 of 27 go the right way. This missed our marks.", "A search with twice the effort, from another seed, found a lower form, by over 0.02 J/m², in 3 of 34 films with an ending or moved ions that keep their phase. The largest gain was 0.09 J/m², or 8% of their mean surface energy.", "The records give the forms so found, but a film with no such start may have missed as much.", "In PBEsol, Quantum ESPRESSO's energies for each area differ from VASP's by 1.1% on average, in 82 of our bare films.", "On average over the 348 of our bare HfO2 films that had both, one-shot HSE06 differs from self-consistent HSE06 by 0.3% in the energy for each area, +0.05 eV (+0.6%) in the ionisation energy and +0.13 eV (+2.5%) in the gap.", "Another code, our DFT code, with its own PAW files, puts the polar, antipolar and tetragonal crystals' r²SCAN+rVV10 energies over the monoclinic's within 2.1 meV per cation of VASP's, and within 3.5%."], "doubts": ["Some of these results are doubtful; see the notes after them."], "thickness_at_the_crystal's_density_nm": 0.59, "r²SCAN+rVV10_phase": "Of the 32 bonds that its middle has as cut, it has broken 18, and it has made 2 new. As vectors they lie 1.63 Å from the crystal's, and have 63% of the differences between their lengths. The coordination there is 6.2. So it has left its phase, as it was cut.", "energies": {"about": "The film's energy over that of its crystal and the gases, for the area of its two faces, so it's their mean. The cell takes up 16 HF and gives off 8 H2O, as free molecules at 0 K.", "excess_energy_J_per_m2": {"r²SCAN+rVV10": -1.271, "r²SCAN": -1.444, "PBEsol": -1.158, "LDA": -1.303, "one-shot HSE06": -1.293, "HSE06": -1.298}, "the_compound's_usual_phase": "monoclinic (P2₁/c)", "the_film's_energy_over_that_phase's_crystal_and_the_gases_meV_per_cation": {"r²SCAN+rVV10": -759.0, "r²SCAN": -859.8, "PBEsol": -673.2, "LDA": -794.5, "one-shot HSE06": -746.8, "HSE06": -750.9}, "its_own_crystal's_part_of_that_meV_per_cation": {"r²SCAN+rVV10": 127.8, "r²SCAN": 147.5, "PBEsol": 134.8, "LDA": 114.6, "one-shot HSE06": 155.5, "HSE06": 154.7}, "coverage": "8.95 × (O replaced by 2 F) per nm²", "energy_of_the_change_from_the_bare_film_eV": {"for": "each (O replaced by 2 F)", "r²SCAN+rVV10": -1.918, "r²SCAN": -1.878, "PBEsol": -1.63, "LDA": -1.895, "one-shot HSE06": -1.698, "HSE06": -1.699, "methods_agree_on_the_sign": "yes"}}, "r²SCAN+rVV10_stress": {"about": "The film's stress beyond its crystal's, as the mean of its two faces. It's positive where a face would shrink, and x is along the cell's first axis.", "excess_stress_N_per_m": {"xx": 0.63, "yy": -2.62, "xy": 1.3}}, "levels_eV": {"the_top's_vacuum_over_the_bottom's": {"r²SCAN+rVV10": 0.0, "r²SCAN": 0.0, "PBEsol": 0.0, "LDA": 0.0, "HSE06": 0.0}, "about_the_edges": "Against the vacuum beside each face. The film's own edges are its last filled and first empty levels, wherever in the film they lie.", "the_film's_own_edges": {"r²SCAN+rVV10": {"top": {"ionisation_energy": 9.77, "electron_affinity": 3.93}, "bottom": {"ionisation_energy": 9.77, "electron_affinity": 3.93}, "gap": 5.84}, "one-shot HSE06": {"top": {"ionisation_energy": 10.59, "electron_affinity": 3.4}, "bottom": {"ionisation_energy": 10.59, "electron_affinity": 3.4}, "gap": 7.19}, "HSE06": {"top": {"ionisation_energy": 10.69, "electron_affinity": 3.6}, "bottom": {"ionisation_energy": 10.69, "electron_affinity": 3.6}, "gap": 7.09}}}, "r²SCAN+rVV10_structure": {"about": "Coordinations are Hoppe's effective ones, with their weighted bond lengths. An anion's charge is Bader's, with its hydrogens'. A face's anions are those down to 1.2 Å under its outer layer of cations.", "space_group_within_0.05_A": "P-1", "its_cut_leaves_two_like_faces": true, "the_crystal": {"coordination": 6.8, "bond_A": 2.143, "bader_charge_e": 2.68, "anions": ["8 O on 4 cations at 2.21 Å, -1.34 e"]}, "layers_of_cations_from_the_top": {"coordination": [6.2, 6.2], "bond_A": [2.064, 2.064], "bader_charge_e": [2.74, 2.74]}, "spacings_between_them_A": [3.769], "their_changes_from_the_crystal's_percent": [28.5], "each_face's_anions_and_any_foreign_ones_inside": {"top": ["2 F on 1 cation at 1.89 Å, -0.66 e", "3 F on 2 cations at 2.16 Å, -0.75 e", "1 F on 3 cations at 2.24 Å, -0.77 e", "3 O on 3 cations at 2.06 Å, -1.28 e"], "bottom": ["2 F on 1 cation at 1.89 Å, -0.66 e", "3 F on 2 cations at 2.16 Å, -0.75 e", "1 F on 3 cations at 2.24 Å, -0.77 e", "3 O on 3 cations at 2.06 Å, -1.28 e"], "inside": ["4 F on 2 cations at 2.12 Å, -0.76 e"]}, "cell_A": [[7.131, 0.0, 0.0], [3.565, 6.269, 0.0], [0.0, 0.0, 22.9]], "fractional_positions": {"F": "0.5306 0.3539 0.6954; 0.0142 0.8385 0.6727; 0.3786 0.0961 0.6433; 0.4026 0.6696 0.6086; 0.7856 0.3441 0.6027; 0.1240 0.0225 0.5793; 0.5188 0.3831 0.5205; 0.0151 0.8461 0.5005; 0.4223 0.7756 0.4995; 0.9186 0.2385 0.4795; 0.3134 0.5991 0.4207; 0.6517 0.2775 0.3973; 0.0347 0.9519 0.3914; 0.0589 0.5254 0.3567; 0.4232 0.7833 0.3273; 0.9068 0.2676 0.3046", "Hf": "0.5003 0.3256 0.6150; 0.0067 0.7996 0.5911; 0.4960 0.8877 0.5750; 0.0201 0.3503 0.5482; 0.4173 0.2713 0.4519; 0.9414 0.7339 0.4250; 0.4307 0.8220 0.4090; 0.9371 0.2959 0.3850", "O": "0.1781 0.4764 0.5977; 0.6969 0.0253 0.5899; 0.8034 0.6658 0.5603; 0.3461 0.1487 0.5259; 0.0914 0.4729 0.4742; 0.6340 0.9558 0.4396; 0.7405 0.5962 0.4101; 0.2592 0.1451 0.4024"}}, "notes_on_the_results": {"doubts": ["This film has left the phase that it was cut from, so its values are those of the lowest form that was found, and its energy for each area isn't that phase's surface energy. "]}, "run_times": ["a crystal's r²SCAN+rVV10 relaxation in VASP, with steps from PET-MAD, 6 runs (12 atoms): 264 to 519 s each on 8 vCPUs (AMD EPYC).", "a search of the faces with the learned potential PET-MAD, 5 runs (24 to 32 atoms): 119 to 311 s each on 16 vCPUs (AMD EPYC, Intel Xeon).", "a film's r²SCAN+rVV10 relaxation in VASP, with steps from PET-MAD, 2 runs (24 atoms): 455 to 689 s each on 8 vCPUs (AMD EPYC, Intel Xeon).", "a film's r²SCAN+rVV10 relaxation in VASP, with steps from PET-MAD, 7 runs (32 atoms): 352 to 1,110 s each on 16 vCPUs (Intel Xeon).", "relaxations with the learned potential PET-MAD, 8 runs (24 to 32 atoms): 36 to 93 s each on 8 vCPUs (AMD EPYC, Intel Xeon).", "a film's single points in VASP, in r²SCAN+rVV10, r²SCAN, PBEsol and the LDA, with Bader's charges by critic2 (32 atoms): 363 s on 16 vCPUs (Intel Xeon).", "a film's one-shot HSE06 single point in VASP, after one in r²SCAN+rVV10, 2 runs (24 to 32 atoms): 765 to 1,042 s each on 16 vCPUs (Intel Xeon).", "a film's HSE06 single point in VASP, after one in r²SCAN+rVV10 (32 atoms): 1,411 s on 32 vCPUs (Intel Xeon).", "a crystal's single points in VASP, in r²SCAN+rVV10, r²SCAN, PBEsol and the LDA, with Bader's charges by critic2, 2 runs (12 atoms): 244 to 288 s each on 8 vCPUs (AMD EPYC).", "a crystal's one-shot HSE06 single point in VASP, after one in r²SCAN+rVV10, 3 runs (12 atoms): 135 to 234 s each on 8 vCPUs (AMD EPYC).", "a crystal's HSE06 single point in VASP, after one in r²SCAN+rVV10, 3 runs (12 atoms): 583 to 1,363 s each on 32 vCPUs (AMD EPYC).", "a crystal's r²SCAN+rVV10 relaxation in VASP, with steps from PET-MAD, 3 runs (12 to 24 atoms): 415 to 482 s each on 16 vCPUs (AMD EPYC).", "a crystal's single points in VASP, in r²SCAN+rVV10, r²SCAN, PBEsol and the LDA, with Bader's charges by critic2 (12 atoms): 176 s on 16 vCPUs (AMD EPYC).", "a film's single points in VASP, in r²SCAN+rVV10, r²SCAN, PBEsol and the LDA, with Bader's charges by critic2 (24 atoms): 409 s on 8 vCPUs (AMD EPYC).", "a film's HSE06 single point in VASP, after one in r²SCAN+rVV10 (24 atoms): 2,388 s on 16 vCPUs (Intel Xeon).", "a molecule's r²SCAN+rVV10 relaxation in VASP, and its single points in the other functionals, 2 runs (2 to 3 atoms): 457 to 496 s each on 16 vCPUs (AMD EPYC)."]}